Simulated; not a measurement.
{"fragment": "Ta((CH3)3CNH)(NH)", "formula": "TaC4H11N2", "face": "ε-TaN(10-11)", "about": "Part of a network of reactions for the thermal atomic layer deposition of TaN on itself. The slab was cut from the crystal at rev-vdW-DF2's lattice (a = 5.210, c = 2.913 Å), and is 9.2 Å thick, with its lowest 58% of atoms held and N outermost. In rev-vdW-DF2 it had the lowest surface energy of 12 endings with the film's own formula, of 4 low-index faces that aren't polar, each in its smallest cell. In rev-vdW-DF2's tests of this slab with Cl, CO and an adatom, a finer k-mesh than the energies' moved an energy of adsorption by up to 0.02 eV (0.7%), a wider cell (where the site was the same) by 0.006 eV (0.3%), and more held layers by 0.03 eV (1.1%), where the percentages are of those energies' mean size. Vibrations are taken on a rigid slab, so by the reduced mass the stretch of a bond to one of its N, other than H's, can be a quarter or more too low. The film is taken to be this form of the crystal, though it may grow in another, or be amorphous.", "method": "Plane-wave PAW DFT. rev-vdW-DF2 made the structures and vibrations, from starts that learned potentials proposed, and r²SCAN+rVV10, optB88-vdW and RPBE are single points on those structures. optB88-vdW is close kin to rev-vdW-DF2, so their agreement shows little, and RPBE has no dispersion, so it binds large fragments too weakly. A star marks what is adsorbed. Each fragment is alone in its cell on a clean face, where a film that grows is crowded and rough. Energies are electronic, with no zero-point energy unless they say so. The slab is Ta48N48, with its lowest 56 atoms held, in a cell of 1.12 nm² by 27.5 Å, with a dipole correction. Its k-mesh is 2×2 shifted for structures and 3×3 shifted for energies, which are extrapolated from a Gaussian smearing of 0.2 eV. Each energy had a search for lower electronic states. rev-vdW-DF2's also tested for a magnet, and the other methods have spin only where it found one. Free molecules and solids were relaxed in rev-vdW-DF2 too, in cells and meshes of their own, and each method has one cutoff for them and the slab. Atoms count as bonded within 1.22 times the sum of their covalent radii plus 0.1 Å, and hollows of different stacking aren't told apart. Wavenumbers are with the slab held still, so by the reduced mass the stretch of a bond to one of its atoms is too low, by up to about half where that atom is much the lighter.", "search": "The learned potential PET-MAD relaxed 112 starts, which were made by docking it at random sites. It then tried 96 changes to the lowest. Another learned potential relaxed 144 more starts. DFT relaxed 5 of the proposed structures.", "known_errors": ["Against 9 binding energies of H, O and small molecules on Ru, Rh and Ir, derived from measurements, the mean absolute error was 0.33 eV (29% of the mean size) in rev-vdW-DF2, 0.49 (43%) in r²SCAN+rVV10, 0.33 (29%) in optB88-vdW and 0.29 (25%) in RPBE. In rev-vdW-DF2, all of them were too strong. RPBE's error is mostly that of NH₃ and two alkanes, which it binds too weakly or not at all. In rev-vdW-DF2, 7 differences between them of over 0.2 eV (0.61 on average) were 25% off, and 100% had the right sign. So rev-vdW-DF2 missed our pass mark (0.2 eV and 25%, with differences under 50% off and 85% right in sign). Trends between faces are barely tested. No measured case had a halogen, a precursor or a large ligand, or was on Mo or a compound.", "In all 26 whole reactions that were checked against tabulated enthalpies (of metal halides, carbonyls and RuO₄), all four methods put the way from the gaseous precursor to the film too far uphill, by a mean 1.6 to 1.9 eV a molecule (47% to 57% of the mean size). Their spread doesn't show this error, and how it's shared among the steps is unknown.", "A random 75 early fragments were searched again, about three times as hard and from another seed. In rev-vdW-DF2 that found a state over 0.1 eV lower (3% of a mean formation energy) in 6 of them, by at most 0.8 eV. The larger ones among them had had about 50 to 65 starts on PET-MAD, where later ones have 112."], "first_starts_that_became_something_else_on_PET-MAD": {"Ta((CH3)3CNH)* + NH*": 1}, "formation_energy_eV": {"reaction": "Ta(solid) + 4 CH4(g) + 2 NH3(g) → Ta((CH3)3CNH)(NH)* + 5.5 H2(g)", "rev-vdW-DF2": -0.04, "r²SCAN+rVV10": 0.12, "optB88-vdW": -0.35, "RPBE": 2.1, "range": "2.45 eV, 375% of their mean size (0.47 eV without RPBE)", "signs": "differ"}, "in_rev-vdW-DF2": {"bonded": "Ta to 1 N and 4 Ta; N to 1 Ta (×2)", "bonds_to_the_slab_Å": {"Ta1–N(s)": [2.21], "Ta1–Ta(s)": [2.77, 2.93, 3.0, 3.23], "N15–Ta(s)": [2.21], "N17–Ta(s)": [2.06]}, "own_bonds_Å": {"C2–C6": 1.53, "C6–C7": 1.53, "C6–C11": 1.54, "Ta1–N15": 2.17, "C6–N15": 1.5, "Ta1–N17": 1.98}, "bader_charge_e": -0.41, "bader_charges_e": {"Ta1": 1.2, "C2": 0.01, "C6": 0.33, "C7": 0.01, "C11": 0.02, "N15": -1.23, "N17": -1.41}, "work_function_eV": {"clean": 4.28, "with_it": 3.4}, "d_band_centre_of_the_bonded_atoms_when_clean_eV": 0.9, "largest_move_of_a_slab_atom_Å": 0.21, "wavenumbers_cm-1": "48 55 65 86 103 140 154 166 211 243 245 288 309 361 374 450 507 518 563 565 607 711 745 764 879 896 914 928 1004 1014 1155 1172 1206 1319 1346 1350 1377 1406 1419 1424 1445 1450 1452 2865 2911 2923 2976 2980 2995 2997 3010 3019 3323 3347", "poses_and_their_eV_above_it_on_the_structures_mesh": [["Ta to 1 N and 4 Ta; N to 1 Ta (×2)", 0.0], ["Ta to 2 N and 4 Ta; C to 1 Ta; N to 1 Ta", 0.12], ["Ta to 2 N and 4 Ta; H to 1 Ta; N to 1 Ta", 0.15]], "structure_Å": "Ta1 0.00 0.00 1.21; C2 -0.82 -4.12 2.85; H3 -0.25 -4.66 2.07; H4 -1.89 -4.25 2.64; H5 -0.60 -4.59 3.82; C6 -0.44 -2.64 2.87; C7 1.07 -2.49 3.10; H8 1.35 -2.92 4.08; H9 1.65 -2.99 2.31; H10 1.38 -1.42 3.12; C11 -1.22 -1.92 3.98; H12 -0.96 -0.85 4.02; H13 -0.99 -2.35 4.97; H14 -2.30 -2.00 3.81; N15 -0.80 -1.99 1.57; H16 -1.83 -2.01 1.49; N17 -0.69 1.85 1.29; H18 -1.52 2.14 1.82; Ta(s) 1.18 0.28 -1.28; Ta(s) -2.23 0.22 -0.78; Ta(s) -0.14 -2.38 -0.50; Ta(s) -0.05 2.77 -0.44; N(s) 1.51 -1.23 0.16"}, "run_times": ["a search for a fragment's poses with the learned potential PET-MAD (114 atoms): 961 s on 16 vCPUs (Intel Xeon).", "relaxations with a learned potential, and not DFT (114 atoms): 46 s on one shared H100.", "rev-vdW-DF2 relaxation of a slab, 6 runs (96 to 114 atoms): 72 to 2,232 s each on 16 vCPUs (AMD EPYC, Intel Xeon).", "rev-vdW-DF2 single point on a slab, with a search for lower electronic states, 3 runs (96 to 114 atoms): 88 to 1,068 s each on 16 vCPUs (AMD EPYC, Intel Xeon).", "r²SCAN+rVV10 single point on a slab, with a search for lower electronic states, 2 runs (96 to 114 atoms): 280 to 577 s each on 16 vCPUs (AMD EPYC, Intel Xeon).", "optB88-vdW single point on a slab, with a search for lower electronic states, 2 runs (96 to 114 atoms): 127 to 443 s each on 16 vCPUs (Intel Xeon).", "RPBE single point on a slab, with a search for lower electronic states, 2 runs (96 to 114 atoms): 103 to 263 s each on 16 vCPUs (Intel Xeon).", "rev-vdW-DF2 force constants of an adsorbate by finite differences in the DFT code, 3 runs (114 atoms): 878 to 3,425 s each on 16 vCPUs (AMD EPYC, Intel Xeon)."]}